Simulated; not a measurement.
{"formula": "Ni2SiO4", "space_group": "Fd-3m", "property": "vacancy", "of": {"defect": "Ni vacancy", "charge": 0}, "method": {"name": "r²SCAN+U (U = 2.4 eV on Ni) supercell, relaxed in a fixed cell", "program": "dft"}, "notes": ["It is in an antiferromagnetic supercell of 112 atoms that repeats every 11.4 Å.", "With a U, the energy of elemental Ni has a shift that is fitted to measured formation enthalpies.", "In the compound the chemical potential of Ni is at most its element's, and wherever it is lower, the vacancy costs less by as much.", "Only the neutral defect was calculated, though in a crystal with a gap a charged one may cost less.", "The remaining notes are on the crystal's structure and ground state.", "The measured crystal that matches it was made under high pressure, and may be only metastable at normal pressure.", "In our tests on oxides of divalent Mn or Ni, the gap in r²SCAN with a U was mostly too narrow, by up to 1.8 eV.", "r²SCAN+U can choose the wrong magnetic order, or give one to a crystal that really has none."], "caution": "Some of these results are doubtful; see the notes after them.", "structure": {"origin_choice": 2, "cell": {"a": 8.057}, "sites": [["Ni", "16c", 0, 0, 0], ["Si", "8b", 0.375, 0.375, 0.375], ["O", "32e", 0.2563, 0.2563, 0.2563]], "relaxed_in": "r²SCAN+U (U = 2.4 eV on Ni)", "starting_structure": "a measured one from the Crystallography Open Database"}, "values": {"formation_energy_with_its_atom_put_in_its_element_eV": 4.72, "element_as": "Ni's fitted energy", "change_of_net_moment_muB": null}, "ground_state": {"method": "r²SCAN+U", "program": "dft", "energy_above_hull_meV_per_atom": 0, "magnetic_order": "antiferromagnetic"}, "notes_on_the_results": {"notes": ["Relaxing moves the nearest atoms: 6 O by 0.07 Å outwards.", "It has a net moment of 0.84 μB. This cell's electrons don't divide between the spins in whole numbers, as a lone defect's would, so its moment is unsure. The crystal's gap in r²SCAN+U is 3.68 eV, and the vacancy leaves 2.0 holes in the valence band or near it. Electrons or holes crowd the band of so small a cell, and an estimate of that, 0.03 eV, has been taken off the energy.", "If Ni's charge in the crystal is +2, as was assumed, its vacancy leaves two holes. A U can hold them on single atoms, so relaxations were started with them on chosen atoms, and with none chosen. In the lowest, no single atom with a U takes up much of them. Every start ended in that state. No start put a lone hole on a single anion. Other placements may be lower.", "A learned potential (PET-OMat) gave DFT its first guess, and found no other low minimum by pushing the atoms around this vacancy. Two further starting structures for DFT had a new bond between two of the vacancy's anions. Those gave no clearly lower form. Also relaxed: the same site from a starting structure with bonded anions, 1.77 eV higher (its largest move is O's 0.69 Å and its shortest new contact is O–O at 1.52 Å)."]}, "run_times": {"this_property": ["The learned potential PET-OMat, relaxations of a supercell with a vacancy (111 atoms, 1 defect position): 60 s on 16 vCPUs (Intel Xeon).", "r²SCAN+U relaxation in a fixed cell, 10 runs (2×2×2 k-mesh, spin-polarised): from 95 s (112 atoms, 4 steps) to 6.6 min (111 atoms, 11 steps) on 16 vCPUs (AMD EPYC), summing to 39 min.", "r²SCAN+U single point, 2 runs (28 atoms, spin-polarised): 13 s (32 k-points) and 30 s (64 k-points) on 4 vCPUs (Intel Xeon 6975P-C).", "r²SCAN+U single point (111 atoms, 16 k-points, spin-polarised): 2.8 min on 16 vCPUs (AMD EPYC).", "Together these used 11 vCPU-hours.", "Its runs, timed or not, include those on the perfect crystal, but not any shared ones behind its element's energy."]}}